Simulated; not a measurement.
{"formula": "Sr3In2O5F2", "space_group": "I4/mmm", "property": "refractive index and optical absorption", "method": {"name": "r²SCAN by independent particles, moved to HSE06's gap, without excitons, local fields, phonons or spin–orbit coupling", "program": "dft", "known_error": "In our tests on 54 crystals with direct gaps over 1.2 eV, it missed the refractive index measured below the gap by 3% on average, while Abbe numbers were about a quarter too high, and absorption near the edge was often only half the measured."}, "notes": ["The onsets share the error of HSE06's gap. In our tests on 31 oxides and halides of Zn, Cd, Ga, In, Ge, Sn or Sb, HSE06's gap was nearly always narrower than the measured one, by 0.55 eV on average.", "The remaining notes are on the crystal's structure and ground state.", "The gap of an oxide of Zn, Cd, In or tetravalent Sn in r²SCAN is often half the real one."], "structure": {"cell": {"a": 4.146, "c": 21.569}, "sites": [["Sr", "2a", 0, 0, 0], ["Sr", "4e", 0, 0, 0.1762], ["In", "4e", 0, 0, 0.4036], ["O", "2b", 0, 0, 0.5], ["O", "8g", 0, 0.5, 0.1089], ["F", "4e", 0, 0, 0.2893]], "relaxed_in": "r²SCAN", "starting_structure": "a guess, made by putting other elements into a known structure and scaling its cell"}, "values": {"refractive_index_at_long_wavelengths": 1.78, "electronic_permittivity": 3.17, "refractive_index_at_589_nm": 1.81, "refractive_index_at_589_nm_by_polarisation": {"across c": 1.82, "along c": 1.79}, "birefringence_at_long_wavelengths": 0.027, "birefringence_at_589_nm": 0.031, "abbe_number": 37, "onset_of_direct_absorption_at_1_per_μm_eV": 4.57, "onset_above_band_gap_eV": 1.35, "onset_of_direct_absorption_at_10_per_μm_eV": 5.02, "direct_absorption_at_589_nm_per_μm": 0, "efficiency_of_an_ideal_solar_cell_0.5_μm_thick_by_direct_absorption_percent": 0.0}, "ground_state": {"method": "r²SCAN", "program": "dft", "energy_above_hull_meV_per_atom": 108, "magnetic_order": "none"}, "notes_on_the_results": {"notes": ["Every transition is moved up by 0.95 eV, which makes the least direct gap 4.56 eV, as in HSE06. The band gap in HSE06 is 3.22 eV, and without phonons nothing is absorbed between the two.", "The transition across r²SCAN's least direct gap, at Γ, is allowed: its Kane energy 2|p|²/m is 4.71 eV, as a mean over polarisations (7.1 across c and 0.00 along c). That is summed over the 2 transitions within about 0.03 eV of the lowest.", "Some polarisation reaches 1 per μm at 4.56 eV, and at 4.75 eV all of them do, a spread of 0.19 eV. By axis, it is first reached at 4.56 eV across c and 4.75 eV along c.", "Up to 12 eV, the mean ε₂, smoothed, has peaks of 4.2 at 8.1 eV, 2.7 at 9.5 eV and 2.8 at 10.9 eV."]}, "run_times": {"this_property": ["HSE06 single point with band energies (12 atoms, 64 k-points, bands at 1 k-point): 24 s on 16 vCPUs (AMD EPYC).", "r²SCAN single point with independent-particle optics, 2 runs (12 atoms, 100 k-points): 11 s (1 k-point for the optics, 38 empty bands) and 2.3 min (54 empty bands) on 4 vCPUs (AMD EPYC).", "Together these used 16 vCPU-minutes."]}}